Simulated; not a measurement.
{"formula": "Rh5IrPd2", "space_group": "I4/mmm", "property": "Bader charges", "method": {"name": "r²SCAN, with Bader's analysis of the density", "program": "our DFT code", "known_error": "In our tests on over 100 crystals, our DFT code's and VASP's mean charges of an element differed by 0.01 e in the median, and by about 0.3 e at most, in perchlorates, where our DFT code's match a calculation with all the electrons."}, "notes": ["Sites are numbered by element in the order of the structure's list, and are given only where an element's atoms differ by 0.05 e or more.", "A Bader charge is not an oxidation state: in a salt it's usually smaller, and in an alloy it also counts how the atoms share the space.", "Our own script averages the atoms' charges, and gives any maximum of the density on a bond between two like atoms of a non-metal or metalloid to those atoms.", "Electrons between the atoms, as in an electride, count as an atom's unless the density has a maximum there.", "The values leave out spin–orbit coupling."], "structure": {"cell": {"a": 3.829, "c": 15.369}, "sites": [["Rh", "2a", 0, 0, 0], ["Rh", "8g", 0, 0.5, 0.1203], ["Ir", "2b", 0, 0, 0.5], ["Pd", "4e", 0, 0, 0.2492]], "relaxed_in": "r²SCAN", "starting_structure": "a calculated one from the Alexandria database"}, "values": {"mean_charges_e": {"Rh": 0.05, "Ir": -0.1, "Pd": -0.09}, "charges_of_unlike_sites_e": {"Rh1": 0.11, "Rh2": 0.04}, "mean_basin_volumes_Å3": {"Rh": 13.7, "Ir": 14.9, "Pd": 14.6}}, "ground_state": {"method": "r²SCAN", "program": "our DFT code", "energy_above_hull_meV_per_atom": 44, "magnetic_order": "none"}, "run_times": {"this_property": ["Our DFT code, r²SCAN single point with Bader charges (8 atoms, 800 k-points): 23 s on 4 vCPUs (AMD EPYC)."]}}